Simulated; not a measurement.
{"formula": "TlScSe2", "space_group": "P6_3/mmc", "property": "band gap", "method": {"name": "HSE06, without phonons or spin–orbit coupling, but for the values that name the coupling", "program": "dft", "known_error": "In our tests on 56 compounds of Tl, Pb or Bi, HSE06 without spin–orbit coupling missed the measured gap by 0.5 eV on average, and was usually too wide."}, "notes": ["The change that spin–orbit coupling makes to the gap is from HSE06 made self-consistent with it.", "In our tests on 16 gaps under 4 eV, HSE06 with the coupling was 0.2 eV narrower than measured on average, and it can be 1 eV narrower in an ionic crystal."], "structure": {"cell": {"a": 3.918, "c": 15.387}, "sites": [["Tl", "2c", "1/3", "2/3", 0.25], ["Sc", "2a", 0, 0, 0], ["Se", "4f", "1/3", "2/3", 0.598]], "relaxed_in": "r²SCAN+rVV10", "starting_structure": "a calculated one from the Alexandria database"}, "values": {"band_gap_eV": 1.1, "gap_type": "indirect", "valence_top_at": "Γ", "conduction_bottom_at": "K", "least_direct_gap_eV": 2.06, "least_direct_gap_at": "Γ", "band_gap_with_spin_orbit_eV": 0.86, "least_direct_gap_with_spin_orbit_eV": 1.99}, "ground_state": {"method": "r²SCAN+rVV10", "program": "dft", "energy_above_hull_meV_per_atom": 0, "band_gap_eV": 0.87, "band_gap_with_spin_orbit_eV": 0.62, "magnetic_order": "none"}, "run_times": {"this_property": ["HSE06 single point with band energies, 3 runs (8 atoms): from 9 s (98 k-points, bands at 1 k-point) to 45 s (98 k-points, bands at 4 k-points) on 16 vCPUs, summing to 69 s.", "HSE06+SOC single point with band energies (8 atoms, 50 k-points, bands at 1 k-point): 1.7 min on 16 vCPUs (Intel Xeon).", "Together these used 46 vCPU-minutes."]}}